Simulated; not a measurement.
{"series": "Permittivity and gap: rutile TiO₂ with 2 Y for Ti and 1 O vacancy in 8 formula units, in the lowest arrangement found, as a (hkl) film at −2% biaxial strain", "what_changes": "the film's plane", "about": "These values are gathered from the members' own records, and the series may have further members that aren't given here. A pair of members is compared in the methods that have both. The methods disagree on it if two put it in opposite orders, each by more than any stated margin, and it's otherwise too close to tell if one is within that margin. Signs are counted likewise. A percentage is null where the mean size is within the margin. Agreement between methods doesn't show that they're right.", "quantities": [{"quantity": "1000 over the static permittivity normal to the film", "methods_and_checks": ["DFT in VASP at 0 K, in small ordered cells, from structures that the learned potential PET-MAD proposed. Each functional has its own relaxations. A ferroelectric cell's permittivity is that of one frozen domain. So a dopant or strain that makes it more polar can lower it here, and yet raise it at room temperature, by bringing the Curie point nearer. No such permittivity has a check against measurements. Of the checks against measurements that bear on such cells, r²SCAN+rVV10 passed 1 and missed 4, as the members' records say. It missed the check of changes with doping and alloying. A doped cell is one arrangement in one shape of cell, either of which can decide the sign of a change. Undoped rutile TiO₂ is much too soft here. Its permittivity in r²SCAN+rVV10 is about 270 along a and 440 along c, against a measured 90 and 167 at room temperature, and 115 and 251 at 4 K (Samara and Peercy). So it probably turns polar too readily with strain or dopants. In PBEsol even the stress-free crystal distorts, by its vibration at (½, ½, ¼), which the real one doesn't."], "members": [{"member": "(001)", "note": "As the cell repeats, its added Y atoms form endless sheets of sites under 4.7 Å apart. By formal charges, its ions' shifts give a polarisation in µC/cm² of 12 in r²SCAN+rVV10, 12.2 in PBEsol and 10.9 in the LDA. In the LDA a direction is too flat to resolve, so the value may be as low as 0. Its own record lists a doubt.", "r²SCAN+rVV10": 18.2, "PBEsol": 17.3, "LDA": 14.9}, {"member": "(110)", "note": "As the cell repeats, its added Y atoms form endless sheets of sites under 4.7 Å apart. By formal charges, its ions' shifts give a polarisation in µC/cm² of 9.3 in r²SCAN+rVV10, 7.5 in PBEsol and 7.7 in the LDA. Its own record lists a doubt.", "r²SCAN+rVV10": 67.4, "PBEsol": 62.0, "LDA": 64.5}], "agreement": {"margin": 0.6, "all methods": {"on_each_member's_sign": {"agree": 2, "disagree": 0}, "on_each_pair's_order": {"agree": 1, "disagree": 0}}, "PBEsol against r²SCAN+rVV10": {"on_each_member's_sign": {"agree": 2, "disagree": 0}, "on_each_pair's_order": {"agree": 1, "disagree": 0}, "mean_difference": -3.15, "mean_absolute_difference_as_percent_of_the_mean_size": 7.4, "mean_absolute_difference_in_changes_between_members_as_percent_of_their_mean_size": 9.1}, "LDA against r²SCAN+rVV10": {"on_each_member's_sign": {"agree": 2, "disagree": 0}, "on_each_pair's_order": {"agree": 1, "disagree": 0}, "mean_difference": -3.1, "mean_absolute_difference_as_percent_of_the_mean_size": 7.2, "mean_absolute_difference_in_changes_between_members_as_percent_of_their_mean_size": 0.8}}}, {"quantity": "1000 over the mean static permittivity", "methods_and_checks": ["DFT in VASP at 0 K, in small ordered cells, from structures that the learned potential PET-MAD proposed. Each functional has its own relaxations. A ferroelectric cell's permittivity is that of one frozen domain. So a dopant or strain that makes it more polar can lower it here, and yet raise it at room temperature, by bringing the Curie point nearer. No such permittivity has a check against measurements. Of the checks against measurements that bear on such cells, r²SCAN+rVV10 passed 1 and missed 4, as the members' records say. It missed the check of changes with doping and alloying. A doped cell is one arrangement in one shape of cell, either of which can decide the sign of a change. Undoped rutile TiO₂ is much too soft here. Its permittivity in r²SCAN+rVV10 is about 270 along a and 440 along c, against a measured 90 and 167 at room temperature, and 115 and 251 at 4 K (Samara and Peercy). So it probably turns polar too readily with strain or dopants. In PBEsol even the stress-free crystal distorts, by its vibration at (½, ½, ¼), which the real one doesn't."], "members": [{"member": "(001)", "note": "As the cell repeats, its added Y atoms form endless sheets of sites under 4.7 Å apart. By formal charges, its ions' shifts give a polarisation in µC/cm² of 12 in r²SCAN+rVV10, 12.2 in PBEsol and 10.9 in the LDA. In the LDA a direction is too flat to resolve, so the value may be as low as 0. Its own record lists a doubt.", "r²SCAN+rVV10": 23.1, "PBEsol": 23.8, "LDA": 17.9}, {"member": "(110)", "note": "As the cell repeats, its added Y atoms form endless sheets of sites under 4.7 Å apart. By formal charges, its ions' shifts give a polarisation in µC/cm² of 9.3 in r²SCAN+rVV10, 7.5 in PBEsol and 7.7 in the LDA. In PBEsol a direction is too flat to resolve, so the value may be as low as 0. Its own record lists a doubt.", "r²SCAN+rVV10": 31.8, "PBEsol": 28.1, "LDA": 32.8}], "agreement": {"margin": 0.4, "all methods": {"on_each_member's_sign": {"agree": 2, "disagree": 0}, "on_each_pair's_order": {"agree": 1, "disagree": 0}}, "PBEsol against r²SCAN+rVV10": {"on_each_member's_sign": {"agree": 2, "disagree": 0}, "on_each_pair's_order": {"agree": 1, "disagree": 0}, "mean_difference": -1.5, "mean_absolute_difference_as_percent_of_the_mean_size": 8.0, "mean_absolute_difference_in_changes_between_members_as_percent_of_their_mean_size": 50.6}, "LDA against r²SCAN+rVV10": {"on_each_member's_sign": {"agree": 2, "disagree": 0}, "on_each_pair's_order": {"agree": 1, "disagree": 0}, "mean_difference": -2.1, "mean_absolute_difference_as_percent_of_the_mean_size": 11.3, "mean_absolute_difference_in_changes_between_members_as_percent_of_their_mean_size": 71.3}}}, {"quantity": "the permittivity between fields of ±1 MV/cm normal to the film", "methods_and_checks": ["DFT in VASP at 0 K, in small ordered cells, from structures that the learned potential PET-MAD proposed. Each functional has its own relaxations. Of the checks against measurements that bear on such cells, r²SCAN+rVV10 passed none and missed 1, as the members' records say. A doped cell is one arrangement in one shape of cell, either of which can decide the sign of a change."], "members": [{"member": "(001)", "note": "As the cell repeats, its added Y atoms form endless sheets of sites under 4.7 Å apart. Its own record lists a doubt.", "r²SCAN+rVV10": 55.2, "PBEsol": 57.8, "LDA": 62.2}, {"member": "(110)", "note": "As the cell repeats, its added Y atoms form endless sheets of sites under 4.7 Å apart. Its own record lists a doubt.", "r²SCAN+rVV10": 14.9, "PBEsol": 16.2, "LDA": 15.5}], "agreement": {"margin": 1.7, "all methods": {"on_each_member's_sign": {"agree": 2, "disagree": 0}, "on_each_pair's_order": {"agree": 1, "disagree": 0}}, "PBEsol against r²SCAN+rVV10": {"on_each_member's_sign": {"agree": 2, "disagree": 0}, "on_each_pair's_order": {"agree": 1, "disagree": 0}, "mean_difference": 1.95, "mean_absolute_difference_as_percent_of_the_mean_size": 5.6, "mean_absolute_difference_in_changes_between_members_as_percent_of_their_mean_size": 3.2}, "LDA against r²SCAN+rVV10": {"on_each_member's_sign": {"agree": 2, "disagree": 0}, "on_each_pair's_order": {"agree": 1, "disagree": 0}, "mean_difference": 3.8, "mean_absolute_difference_as_percent_of_the_mean_size": 10.8, "mean_absolute_difference_in_changes_between_members_as_percent_of_their_mean_size": 15.9}}}, {"quantity": "the gap, in eV", "methods_and_checks": ["DFT in VASP at 0 K, in small ordered cells, from structures that the learned potential PET-MAD proposed. Each functional has its own relaxations, but for the hybrids and any G₀W₀, which are on the r²SCAN+rVV10 structures. Of the checks against measurements that bear on such cells, HSE06 passed 1 and missed none, as the members' records say. A doped cell is one arrangement in one shape of cell, either of which can decide the sign of a change."], "members": [{"member": "(001)", "note": "As the cell repeats, its added Y atoms form endless sheets of sites under 4.7 Å apart. Its own record lists a doubt.", "r²SCAN+rVV10": 2.99, "PBEsol": 2.59, "LDA": 2.51, "HSE06": 4.21, "dielectric-dependent hybrid": 4.29}, {"member": "(110)", "note": "As the cell repeats, its added Y atoms form endless sheets of sites under 4.7 Å apart. Its own record lists a doubt.", "r²SCAN+rVV10": 3.12, "PBEsol": 2.78, "LDA": 2.71, "HSE06": 4.35, "dielectric-dependent hybrid": 4.47}], "agreement": {"margin": 0.02, "all methods": {"on_each_member's_sign": {"agree": 2, "disagree": 0}, "on_each_pair's_order": {"agree": 1, "disagree": 0}}, "PBEsol against r²SCAN+rVV10": {"on_each_member's_sign": {"agree": 2, "disagree": 0}, "on_each_pair's_order": {"agree": 1, "disagree": 0}, "mean_difference": -0.37, "mean_absolute_difference_as_percent_of_the_mean_size": 12.1, "mean_absolute_difference_in_changes_between_members_as_percent_of_their_mean_size": 46.2}, "LDA against r²SCAN+rVV10": {"on_each_member's_sign": {"agree": 2, "disagree": 0}, "on_each_pair's_order": {"agree": 1, "disagree": 0}, "mean_difference": -0.445, "mean_absolute_difference_as_percent_of_the_mean_size": 14.6, "mean_absolute_difference_in_changes_between_members_as_percent_of_their_mean_size": 53.8}, "HSE06 against r²SCAN+rVV10": {"on_each_member's_sign": {"agree": 2, "disagree": 0}, "on_each_pair's_order": {"agree": 1, "disagree": 0}, "mean_difference": 1.22, "mean_absolute_difference_as_percent_of_the_mean_size": 40.1, "mean_absolute_difference_in_changes_between_members_as_percent_of_their_mean_size": 7.7}, "dielectric-dependent hybrid against r²SCAN+rVV10": {"on_each_member's_sign": {"agree": 2, "disagree": 0}, "on_each_pair's_order": {"agree": 1, "disagree": 0}, "mean_difference": 1.32, "mean_absolute_difference_as_percent_of_the_mean_size": 43.4, "mean_absolute_difference_in_changes_between_members_as_percent_of_their_mean_size": 38.5}}}]}